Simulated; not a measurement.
{"molecule": "SbH2Me", "what": "How dihydrido(methyl)antimony ionises, takes up an electron and breaks into ions, in the gas", "formula": "CH5Sb", "ligands": {"Me": "methyl"}, "about": "Each species is calculated as one molecule in vacuum, in its lowest form found. Molecules are chosen to fill series, and some have never been made.", "series": ["The ions of MH2Me, in the gas", "The ions of SbH2X, in the gas", "The ions of SbHₙMe, in the gas", "The ions of SbH₃₋ₙMeₙ, in the gas", "Ions by the loss of H from MH2Me, in the gas", "Ions by the loss of H from SbH2X, in the gas", "Ions by the loss of H from SbH₃₋ₙMeₙ, in the gas", "Ions by the loss of Me from MH2Me, in the gas", "Ions by the loss of X from SbH2X, in the gas", "Ions by the loss of Me from SbHₙMe, in the gas", "Ions by the loss of Me from SbH₃₋ₙMeₙ, in the gas"], "method": {"program": "PySCF 2.15.1, with density fitting. Our own code converges most of its orbitals, by direct minimisation, moves the atoms, and does some of its sums in a faster order.", "structures": "Relaxed in ωB97X-D3(BJ) and def2-TZVP (def2-SVP on C and H past 12 atoms), with core potentials beyond Kr, and with diffuse s and p functions for an anion. Differences of its forces gave the harmonic vibrations. Hirshfeld's charges and spins rest on spherical, spin-restricted Hartree–Fock atoms in their ground configurations, with fractional fillings.", "search": "A neutral's shapes, conformers and spins were searched with the learned potential OrbMol-v2, and then with DFT. Each ion was relaxed in its likely spins, first in def2-SVP, from the neutral's structure, from forms that the potential proposed and, with up to 8 atoms, from stretched and bent ones. It's the lowest form that any start reached, even if its bonds changed. Other isomers weren't searched for, and may lie lower.", "energies": "Differences of single points on those structures, with all electrons and scalar relativity (X2C), in x2c-TZVPPall with diffuse s, p and d functions (on H, x2c-TZVPall with a diffuse s). Each electronic state is the lowest found in ωB97X-D3(BJ), and the other methods start from it. Open shells are unrestricted, and so is a singlet where that was found to lower it. The main method is ωB97M-V, whose VV10 term is added after convergence, and B2GP-PLYP is a double hybrid. Each species has the spin that is lowest in ωB97M-V, unless all three other functionals put another lower. PBE0, and r²SCAN more so, tend to spread a hole or an extra electron too widely, which makes such ions too stable. An anion counts only if it holds its electron, in ωB97M-V and at its own structure, since the energy of one that doesn't depends on the basis.", "CCSD(T)": "On BHandHLYP's determinant of the same state, in x2c-QZVPPall with diffuse s to f functions (on H, x2c-TZVPPall with diffuse s and p). The empty orbitals are cut to the natural ones with fillings over about 10⁻⁴, and MP2 adds the rest. The valence is correlated, with the outer core of groups 1 to 12 and the filled d shell of groups 13 and 14. It isn't extrapolated to a complete basis.", "shared_terms": "Every method's value includes the same spin–orbit shift, from two-component X2C with Boettger's screening, in a split-valence basis, with 30% exact and 70% non-collinear Slater exchange, whose spin part is scaled where a transition metal's spin would otherwise change. In tests that scaling itself lowered a state by up to 0.14 eV (2% of an ionisation energy), and which states had it isn't recorded. The shift can also miss much of a degenerate level's lowering, which matters most in small radicals of heavy metals. Adiabatic values and thresholds are for 0 K, with the same unscaled zero-point energies. Vertical ones have none. An affinity is positive where the anion lies below the neutral.", "neutrals_whose_search_was_refined_in_PBE0-D3(BJ)_in_dft": ["SbH2Me", "SbH2", "CH3"]}, "checks_against_measurements": ["On 58 measured vertical ionisation energies of main-group molecules (all closed-shell, and mostly halides, hydrides and organics), ωB97M-V is off by a mean of 0.14 eV (1.3%), which passes the limit of 3% that was set beforehand, as do its trends. It had no case like this one, so this counts as unchecked.", "On 34 measured adiabatic ionisation energies of main-group molecules (mostly small hydrides, halides and alkyls, and none of Ga, In, Sn or Zn), ωB97M-V is off by a mean of 0.16 eV (1.6%), which passes the limit of 3% that was set beforehand, as do its trends. It had no case like this one, so this counts as unchecked.", "On 16 measured thresholds of dissociative ionisation (of halomethanes, three hydrides and three carbonyls), ωB97M-V is off by a mean of 0.25 eV (2.1%), which passes the limit of 3% that was set beforehand, as do its trends. It had no case like this one, so this counts as unchecked.", "Vertical affinities and the other thresholds have no check of their own."], "check_of_the_search": "120 of these molecules, of up to 25 atoms, were drawn at random and calculated again from other starts, with twice the search. Of 63 main-group ones, 59 kept their ionisation energies and adiabatic affinity within 0.05 eV (about 0.5% of an ionisation energy), and in 1 a value changed by over 0.2 eV or only one search found the ion. Of 57 with a transition metal, 54 kept their ionisation energies and adiabatic affinity within 0.05 eV (about 0.5% of an ionisation energy), and in none a value changed by over 0.2 eV or only one search found the ion.", "check_in_a_second_code": "Psi4 1.11 repeated ωB97M-V's single points for 56 small molecules drawn at random, from its own first guess and with no search for the electronic state. Of 99 adiabatic ionisation energies and affinities, 88 agree within 0.02 eV (about 0.2% of an ionisation energy, or 1% of an affinity), and 9 differ by over 0.1 eV. In 8 of those Psi4's total energies are the higher, as they would be if it stopped in a higher state. The median difference is 0.3 meV. ", "ionisation": {"vertical_ionisation_energy": {"eV": {"ωB97M-V": 9.2, "PBE0-D3(BJ)": 9.17, "r²SCAN-D4": 9.16, "B2GP-PLYP-D3(BJ)": 9.17, "CCSD(T)": 9.19}, "agreement": "They agree on its sign, and span 0.04 eV (0% of ωB97M-V's).", "of_which_eV": {"spin–orbit": -0.01}}, "adiabatic_ionisation_energy": {"eV": {"ωB97M-V": 8.68, "PBE0-D3(BJ)": 8.65, "r²SCAN-D4": 8.66, "B2GP-PLYP-D3(BJ)": 8.64, "CCSD(T)": 8.67}, "agreement": "They agree on its sign, and span 0.04 eV (0% of ωB97M-V's).", "of_which_eV": {"zero-point": 0.0, "spin–orbit": -0.01}}, "the_ion's_relaxation_from_the_neutral's_structure_in_ωB97M-V_eV": -0.52, "the_orbital_that_is_emptied_in_ωB97M-V": {"percent_on": {"Sb 5p": 64, "Sb 5s": 16, "H 1s": 10, "C 2p": 9}, "rms_radius_Å": 1.7, "without_that_electron_it_is_a": "doublet"}}, "attachment": {"notes": ["At the neutral's structure, SbH2Me⁻ isn't bound in these calculations, so no vertical affinity is given.", "No form of SbH2Me⁻ was found that holds its electron and lies less than 1 eV above SbH2Me, in ωB97X-D3(BJ) and without zero-point energy."]}, "breaking": {"a_threshold_is": "The least energy that an electron has to bring, for two parts at rest in their lowest forms. An ion can appear later than that, since no barrier or rate of breaking is calculated, and attachment happens only at the molecule's resonances, which aren't calculated either. A negative threshold means that the step gives out energy. To break a bond into neutrals or an ion pair, an electron usually has to excite the molecule first, which can take several eV more than the energy given. Only the breaks that are listed were calculated, and another, such as one within a ligand or the loss of H2 or HX, may need less.", "breaks": [{"parts": [{"species": "SbHMe", "name": "hydrido(methyl)antimony", "spins": {"SbHMe": "doublet", "SbHMe⁺": "singlet", "SbHMe⁻": "singlet"}, "in_ωB97M-V_eV": {"adiabatic ionisation energy": 7.99, "adiabatic electron affinity": 1.06}}, {"species": "H", "name": "hydrogen atom", "spins": {"H": "doublet", "H⁺": "singlet", "H⁻": "singlet"}, "in_ωB97M-V_eV": {"adiabatic ionisation energy": 13.45, "adiabatic electron affinity": 0.76}}], "thresholds": [{"bond dissociation energy at 0 K": "SbH2Me → SbHMe + H", "eV": {"ωB97M-V": 2.78, "PBE0-D3(BJ)": 2.71, "r²SCAN-D4": 2.72, "B2GP-PLYP-D3(BJ)": 2.71, "CCSD(T)": 2.79}, "agreement": "They agree on its sign, and span 0.08 eV (3% of ωB97M-V's).", "of_which_eV": {"zero-point": -0.22, "spin–orbit": -0.01}}, {"dissociative ionisation": "e⁻ + SbH2Me → SbHMe⁺ + H + 2 e⁻", "eV": {"ωB97M-V": 10.77, "PBE0-D3(BJ)": 10.77, "r²SCAN-D4": 10.9, "B2GP-PLYP-D3(BJ)": 10.7, "CCSD(T)": 10.78}, "agreement": "They agree on its sign, and span 0.20 eV (2% of ωB97M-V's).", "of_which_eV": {"zero-point": -0.23, "spin–orbit": -0.04}, "dissociation_energy_of_SbH2Me⁺_into_these_in_ωB97M-V_eV": 2.1}, {"dissociative ionisation": "e⁻ + SbH2Me → SbHMe + H⁺ + 2 e⁻", "eV": {"ωB97M-V": 16.23, "PBE0-D3(BJ)": 16.35, "r²SCAN-D4": 16.33, "B2GP-PLYP-D3(BJ)": 16.29, "CCSD(T)": 16.39}, "agreement": "They agree on its sign, and span 0.16 eV (1% of ωB97M-V's).", "of_which_eV": {"zero-point": -0.22, "spin–orbit": -0.01}, "dissociation_energy_of_SbH2Me⁺_into_these_in_ωB97M-V_eV": 7.56}, {"dissociative attachment": "e⁻ + SbH2Me → SbHMe⁻ + H", "eV": {"ωB97M-V": 1.72, "PBE0-D3(BJ)": 1.69, "r²SCAN-D4": 1.73, "B2GP-PLYP-D3(BJ)": 1.71, "CCSD(T)": 1.69}, "agreement": "They agree on its sign, and span 0.04 eV (2% of ωB97M-V's).", "of_which_eV": {"zero-point": -0.25, "spin–orbit": -0.01}}, {"dissociative attachment": "e⁻ + SbH2Me → SbHMe + H⁻", "eV": {"ωB97M-V": 2.02, "PBE0-D3(BJ)": 2.13, "r²SCAN-D4": 2.05, "B2GP-PLYP-D3(BJ)": 2.2, "CCSD(T)": 2.07}, "agreement": "They agree on its sign, and span 0.18 eV (9% of ωB97M-V's).", "of_which_eV": {"zero-point": -0.22, "spin–orbit": -0.01}}, {"ion pair": "e⁻ + SbH2Me → SbHMe⁺ + H⁻ + e⁻", "eV": {"ωB97M-V": 10.01, "PBE0-D3(BJ)": 10.19, "r²SCAN-D4": 10.22, "B2GP-PLYP-D3(BJ)": 10.19, "CCSD(T)": 10.05}, "agreement": "They agree on its sign, and span 0.21 eV (2% of ωB97M-V's).", "of_which_eV": {"zero-point": -0.23, "spin–orbit": -0.04}}]}, {"parts": [{"species": "SbH2", "name": "antimony dihydride", "spins": {"SbH2": "doublet", "SbH2⁺": "singlet", "SbH2⁻": "singlet"}, "in_ωB97M-V_eV": {"adiabatic ionisation energy": 8.63, "adiabatic electron affinity": 1.32}}, {"species": "CH3", "name": "methyl radical", "spins": {"CH3": "doublet", "CH3⁺": "singlet", "CH3⁻": "singlet"}, "in_ωB97M-V_eV": {"adiabatic ionisation energy": 9.74, "adiabatic electron affinity": 0.05}}], "thresholds": [{"bond dissociation energy at 0 K": "SbH2Me → SbH2 + CH3", "eV": {"ωB97M-V": 2.38, "PBE0-D3(BJ)": 2.36, "r²SCAN-D4": 2.18, "B2GP-PLYP-D3(BJ)": 2.32, "CCSD(T)": 2.36}, "agreement": "They agree on its sign, and span 0.20 eV (8% of ωB97M-V's).", "of_which_eV": {"zero-point": -0.25, "spin–orbit": -0.01}}, {"dissociative ionisation": "e⁻ + SbH2Me → SbH2⁺ + CH3 + 2 e⁻", "eV": {"ωB97M-V": 11.02, "PBE0-D3(BJ)": 11.09, "r²SCAN-D4": 11.05, "B2GP-PLYP-D3(BJ)": 10.94, "CCSD(T)": 10.95}, "agreement": "They agree on its sign, and span 0.15 eV (1% of ωB97M-V's).", "of_which_eV": {"zero-point": -0.25, "spin–orbit": -0.04}, "dissociation_energy_of_SbH2Me⁺_into_these_in_ωB97M-V_eV": 2.34}, {"dissociative ionisation": "e⁻ + SbH2Me → SbH2 + CH3⁺ + 2 e⁻", "eV": {"ωB97M-V": 12.12, "PBE0-D3(BJ)": 12.35, "r²SCAN-D4": 12.33, "B2GP-PLYP-D3(BJ)": 12.1, "CCSD(T)": 12.16}, "agreement": "They agree on its sign, and span 0.25 eV (2% of ωB97M-V's).", "of_which_eV": {"zero-point": -0.21, "spin–orbit": -0.01}, "dissociation_energy_of_SbH2Me⁺_into_these_in_ωB97M-V_eV": 3.44}, {"dissociative attachment": "e⁻ + SbH2Me → SbH2⁻ + CH3", "eV": {"ωB97M-V": 1.07, "PBE0-D3(BJ)": 1.06, "r²SCAN-D4": 0.9, "B2GP-PLYP-D3(BJ)": 1.08, "CCSD(T)": 1.02}, "agreement": "They agree on its sign, and span 0.18 eV (17% of ωB97M-V's).", "of_which_eV": {"zero-point": -0.27, "spin–orbit": -0.01}}, {"dissociative attachment": "e⁻ + SbH2Me → SbH2 + CH3⁻", "eV": {"ωB97M-V": 2.33, "PBE0-D3(BJ)": 2.43, "r²SCAN-D4": 2.31, "B2GP-PLYP-D3(BJ)": 2.37, "CCSD(T)": 2.3}, "agreement": "They agree on its sign, and span 0.13 eV (6% of ωB97M-V's).", "of_which_eV": {"zero-point": -0.28, "spin–orbit": -0.01}}, {"ion pair": "e⁻ + SbH2Me → SbH2⁻ + CH3⁺ + e⁻", "eV": {"ωB97M-V": 10.8, "PBE0-D3(BJ)": 11.05, "r²SCAN-D4": 11.05, "B2GP-PLYP-D3(BJ)": 10.85, "CCSD(T)": 10.83}, "agreement": "They agree on its sign, and span 0.25 eV (2% of ωB97M-V's).", "of_which_eV": {"zero-point": -0.23, "spin–orbit": -0.01}}]}], "notes": ["In ωB97M-V the lowest dissociative ionisation here is e⁻ + SbH2Me → SbHMe⁺ + H + 2 e⁻, at 10.77 eV. It's the lowest in the other methods too.", "In ωB97M-V the lowest dissociative attachment here is e⁻ + SbH2Me → SbH2⁻ + CH3, at 1.07 eV. It's the lowest in the other methods too."]}, "structures": [{"species": "SbH2Me", "spin": "singlet", "in_ωB97X-D3(BJ)": {"parts": [{"part": "Sb", "count": 1, "Hirshfeld_charge_e": 0.2}, {"part": "H", "count": 2, "distances_Å": {"Sb–H": 1.703}, "Hirshfeld_charge_e": -0.06}, {"part": "Me", "count": 1, "distances_Å": {"Sb–C": 2.15}, "Hirshfeld_charge_e": -0.08}], "angles_degrees": {"C–Sb–H": [95], "H–Sb–H": [92]}, "zero_point_energy_eV": 1.37, "harmonic_wavenumbers_cm⁻¹": "154 538 562 592 852 860 870 1268 1473 1476 2002 2002 3084 3172 3190", "atoms_Å": "Sb 0.000 0.000 0.000; H 1.595 0.507 0.318; H 0.282 -0.012 -1.679; C 0.427 -2.090 0.269; H -0.412 -2.673 -0.114; H 1.337 -2.376 -0.254; H 0.538 -2.295 1.334"}}, {"species": "SbH2Me⁺", "spin": "doublet", "⟨S²⟩_in_ωB97M-V": 0.75, "starts_relaxed": {"by the learned potential": 22, "by DFT": 7}, "in_ωB97X-D3(BJ)": {"parts": [{"part": "Sb", "count": 1, "Hirshfeld_charge_e": 0.73, "Hirshfeld_spin": 0.79}, {"part": "H", "count": 2, "distances_Å": {"Sb–H": 1.674}, "Hirshfeld_charge_e": 0.05, "Hirshfeld_spin": 0.05}, {"part": "Me", "count": 1, "distances_Å": {"Sb–C": 2.106}, "Hirshfeld_charge_e": 0.17, "Hirshfeld_spin": 0.11}], "angles_degrees": {"C–Sb–H": [111], "H–Sb–H": [107]}, "zero_point_energy_eV": 1.367, "harmonic_wavenumbers_cm⁻¹": "116 456 501 552 782 862 894 1278 1431 1453 2104 2134 3078 3187 3216", "atoms_Å": "Sb 0.000 0.000 0.000; H 1.288 0.785 0.725; H -0.115 0.590 -1.562; C 0.275 -2.088 0.008; H -0.575 -2.552 -0.489; H 1.201 -2.273 -0.542; H 0.360 -2.422 1.040"}}], "run_times": ["ωB97X-D3(BJ) relaxations of a neutral species, with its vibrations, and its single points in four functionals and with spin–orbit coupling, and its ions at that structure, its Hartree–Fock orbitals and its dipole in small fields, in PySCF, 5 runs (1 to 7 atoms): 6 to 144 s each on 4 vCPUs (AMD EPYC, Intel Xeon).", "CCSD(T) in a quadruple-zeta basis, in PySCF, 14 runs (1 to 7 atoms): 4 to 91 s each on 4 vCPUs (AMD EPYC).", "search over the ions' shapes, conformers and spins, with the learned potential OrbMol-v2, 4 runs (3 to 7 atoms): 13 to 27 s each on 4 vCPUs (AMD EPYC).", "ωB97X-D3(BJ) relaxations of a cation, with its vibrations, and its single points in four functionals and with spin–orbit coupling, in PySCF, 5 runs (1 to 7 atoms): 4 to 288 s each on 4 vCPUs (AMD EPYC).", "ωB97X-D3(BJ) relaxations of an anion, in PySCF (7 atoms): 268 s on 4 vCPUs (AMD EPYC).", "search over shapes, conformers and spins, with the learned potential OrbMol-v2 (6 atoms): 18 s on 4 vCPUs (AMD EPYC).", "ωB97X-D3(BJ) relaxations of an anion, with its vibrations, and its single points in four functionals and with spin–orbit coupling, in PySCF, 4 runs (1 to 6 atoms): 4 to 206 s each on 4 vCPUs (AMD EPYC)."]}